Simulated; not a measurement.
{"formula": "Y7IrSe5", "space_group": "Cmc2_1", "property": "electric field gradients and quadrupole couplings", "method": {"name": "r²SCAN+rVV10", "program": "dft", "known_error": "These runs use the DFT code's usual PAW data, as the ground state did."}, "notes": ["The gradients are for atoms at rest. Vzz is the tensor's principal value of largest size. A coupling is the size of eQVzz/h, for the isotope's tabulated quadrupole moment Q (Stone, IAEA, INDC(NDS)-0833, 2021). A site's number counts its element's sites in the structure's order.", "Spin–orbit coupling is left out, which can move the gradients at and beside Ir. In our tests it moved some heavy elements' by next to nothing, and Bi's in Bi₂Se₃ by over half.", "The gradients are those of the magnetic state, whose order, uneven filling of the orbitals or slight distortion can give a site a gradient or an asymmetry that the structure's symmetry forbids. Where it makes a site's atoms differ, the largest is given. An NQR line leaves out the hyperfine field of that order, which would split it."], "caution": "The crystal's structure or ground state is in some doubt; see the notes after the results.", "structure": {"cell": {"a": 3.947, "b": 13.377, "c": 24.246}, "sites": [["Y", "4a", 0, 0.0464, 0], ["Y", "4a", 0, 0.1294, 0.2821], ["Y", "4a", 0, 0.1479, 0.7096], ["Y", "4a", 0, 0.29, 0.0662], ["Y", "4a", 0, 0.3079, 0.9312], ["Y", "4a", 0, 0.3939, 0.374], ["Y", "4a", 0, 0.4226, 0.6377], ["Ir", "4a", 0, 0.3072, 0.4861], ["Se", "4a", 0, 0.0462, 0.3895], ["Se", "4a", 0, 0.0631, 0.6038], ["Se", "4a", 0, 0.2135, 0.1755], ["Se", "4a", 0, 0.2313, 0.8197], ["Se", "4a", 0, 0.4874, 0.2506]], "relaxed_in": "r²SCAN+rVV10", "starting_structure": "a calculated one from the Alexandria database"}, "values": {"sites": {"Y1": {"Vzz_1e21_V_per_m2": 2.17, "asymmetry": 0.07}, "Y2": {"Vzz_1e21_V_per_m2": -1.05, "asymmetry": 0.49}, "Y3": {"Vzz_1e21_V_per_m2": -0.89, "asymmetry": 0.3}, "Y4": {"Vzz_1e21_V_per_m2": 5.04, "asymmetry": 0.53}, "Y5": {"Vzz_1e21_V_per_m2": 5.62, "asymmetry": 0.21}, "Y6": {"Vzz_1e21_V_per_m2": -1.82, "asymmetry": 0.29}, "Y7": {"Vzz_1e21_V_per_m2": 1.39, "asymmetry": 0.24}, "Ir": {"Vzz_1e21_V_per_m2": -27.2, "asymmetry": 0.39, "Vzz_axis": "towards a neighbouring Y", "isotope": "191Ir", "quadrupole_coupling_size_MHz": 537, "highest_NQR_line_MHz": 275}, "Se1": {"Vzz_1e21_V_per_m2": -0.95, "asymmetry": 0.49}, "Se2": {"Vzz_1e21_V_per_m2": -1.45, "asymmetry": 0.76}, "Se3": {"Vzz_1e21_V_per_m2": 1.51, "asymmetry": 0.16}, "Se4": {"Vzz_1e21_V_per_m2": 2.76, "asymmetry": 0.16}, "Se5": {"Vzz_1e21_V_per_m2": 3.81, "asymmetry": 0.65}}}, "ground_state": {"method": "r²SCAN+rVV10", "program": "dft", "energy_above_hull_meV_per_atom": 17, "magnetic_order": "ferromagnetic", "kind_of_order_is_decided_in_this_method": false}, "notes_on_the_results": {"notes": ["By Löwdin's projections in the DFT code, Ir's d orbitals hold 8.07 electrons, and dxy + dx²−y² − (dxz + dyz)/2 − dz² is +0.07, with z along the axis of Vzz. These counts move charge from anions to cations, so they compare only between sites with like neighbours, and to about 0.03 electron. A positive imbalance makes Vzz more positive, but uneven p orbitals, which aren't counted, often outweigh it.", "The gradient at Ir is less sure than the known error says.", "At Y1, Y2, Y3, Y4, Y5, Y6, Y7, Se1, Se2, Se3, Se4 and Se5, a coarser mesh of k-points may change the gradient by up to a quarter, or by 0.04 × 10²¹ V/m² where it is small.", "The remaining notes are on the crystal's structure and ground state.", "The magnetic order is undecided, since a rougher run with opposed spins, which are slight within the atomic spheres, ended near or below parallel spins and wasn't followed up. DFT often gives a metal weak moments that the real one lacks, so this one's may not be real."]}, "run_times": {"this_property": ["r²SCAN+rVV10 single point with electric field gradients (26 atoms, 216 k-points, spin-polarised): 9.8 min on 16 vCPUs (Intel Xeon).", "r²SCAN+rVV10 single point with electric field gradients on a coarser k-mesh as a check (26 atoms, 90 k-points, spin-polarised): 3.9 min on 16 vCPUs (Intel Xeon).", "r²SCAN+rVV10 single point, 2 runs (26 atoms, 150 k-points, spin-polarised): 7.0 to 13 min each on 16 vCPUs.", "Together these used 8.9 vCPU-hours."]}}